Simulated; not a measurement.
{"formula": "HfTi2NiRh2Al3", "space_group": "Amm2", "property": "plasma frequency and Fermi velocity", "method": {"name": "r²SCAN", "program": "The DFT code and BoltzTraP2 26.3.1", "known_error": "In our tests on 28 metals, its plasma frequencies missed the measured ones by 13% in the median and were mostly too high, most of all in the magnets Fe and FeSn, at 1.7 and 2.6 times the measured."}, "notes": ["BoltzTraP2 interpolated the bands from 4752 irreducible k-points. The sums over the Fermi surface are at 300 K, without spin–orbit coupling. The plasma frequency is Drude's, unscreened. All electrons are taken to have one mean free path λ, which isn't calculated. Correlations that make electrons heavier are left out."], "structure": {"cell": {"a": 3.106, "b": 12.426, "c": 7.098}, "sites": [["Hf", "2a", 0, 0, 0], ["Ti", "4d", 0, 0.1962, 0.4064], ["Ni", "2a", 0, 0, 0.6085], ["Rh", "4e", 0.5, 0.1696, 0.1076], ["Al", "2b", 0.5, 0, 0.3524], ["Al", "4e", 0.5, 0.133, 0.7305]], "relaxed_in": "r²SCAN", "starting_structure": "a calculated one from the Open Quantum Materials Database"}, "values": {"plasma_frequency_eV": 1.54, "rms_fermi_velocity_1e5_m_per_s": 2.69, "resistivity_times_mean_free_path_1e-16_ohm_m2": 58.1, "lowest_plasma_frequency_eV": 0.81, "highest_plasma_frequency_eV": 2.38, "resistivity_times_mean_free_path_along_best_axis_1e-16_ohm_m2": 25.2, "resistivity_times_mean_free_path_along_worst_axis_1e-16_ohm_m2": 177}, "ground_state": {"method": "r²SCAN", "program": "dft", "energy_above_hull_meV_per_atom": 47, "magnetic_order": "none"}, "notes_on_the_results": {"notes": ["The plasma frequency is 2.38 eV along a, 0.90 along c and 0.81 along b, with a root mean square of 1.54. On their own k-mesh, these sums have 0.19 states per eV and atom at the Fermi level.", "The resistivity times λ is 25.2 × 10⁻¹⁶ Ω m² along a, 157 along c and 177 along b, with a harmonic mean of 58.1."]}, "run_times": {"this_property": ["r²SCAN single point with band energies (9 atoms, 336 k-points, bands at 100 k-points): 26 s on 4 vCPUs (AMD EPYC).", "r²SCAN single point with band energies, 12 runs (9 atoms, 336 k-points): from 14 s (bands at 258 k-points) to 32 s (bands at 1,188 k-points) on 16 vCPUs (AMD EPYC), summing to 4.7 min.", "BoltzTraP2, band interpolation and Boltzmann transport, 4 runs (9 atoms): from 4 s (5 bands, 100 irreducible k-points) to 19 s (6 bands, 1,712 irreducible k-points) on 4 vCPUs (AMD EPYC), summing to 32 s.", "BoltzTraP2, band interpolation and Boltzmann transport (9 atoms, 6 bands, 4,752 irreducible k-points): 63 s on 32 vCPUs (AMD EPYC).", "Together these used 1.9 vCPU-hours."]}}